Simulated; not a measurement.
{"formula": "Na3Y2CrO6", "space_group": "C2/m", "property": "refractive index and optical absorption", "method": {"name": "r²SCAN+U by independent particles, moved to HSE06's gap, without excitons, local fields, phonons or spin–orbit coupling", "program": "dft", "known_error": "We have no test on magnets, and in our tests on 54 other crystals with direct gaps over 1.2 eV, it missed the refractive index measured below the gap by 3% on average."}, "notes": ["In a magnet one shift for all transitions is crude, and those within an ion's own shell, which colour many such crystals, are missing.", "The onsets share the error of HSE06's gap. In our tests on 44 magnetic insulators of 3d metals, HSE06 missed the measured gap, mostly an edge of absorption, by 0.7 eV on average, and was usually too wide.", "Coordinates of k are in the reciprocal axes of the conventional cell.", "The remaining notes are on the crystal's structure and ground state.", "In our tests on oxides, the gap in r²SCAN with a U missed measured ones by 0.5 eV on average, and was about as often too wide as too narrow.", "r²SCAN+U can choose the wrong magnetic order, or give one to a crystal that really has none."], "caution": "The crystal's structure or ground state is in some doubt; see the notes after the results.", "structure": {"cell": {"a": 5.647, "b": 9.8, "c": 5.763, "beta": 108.69}, "sites": [["Na", "2a", 0, 0, 0], ["Na", "4g", 0, 0.3445, 0], ["Y", "4h", 0, 0.1671, 0.5], ["Cr", "2d", 0, 0.5, 0.5], ["O", "4i", 0.2589, 0, 0.705], ["O", "8j", 0.2224, 0.3462, 0.7092]], "relaxed_in": "r²SCAN+U (U = 1 eV on Cr)", "starting_structure": "a calculated one from the Alexandria database"}, "values": {"refractive_index_at_long_wavelengths": 1.83, "electronic_permittivity": 3.34, "refractive_index_at_589_nm": 1.86, "refractive_index_at_589_nm_by_polarisation": {"perpendicular to the ab plane": 1.79, "along a": 1.89, "along b": 1.89}, "birefringence_at_long_wavelengths": 0.098, "birefringence_at_589_nm": 0.106, "abbe_number": 40, "onset_of_direct_absorption_at_1_per_μm_eV": 4.98, "onset_above_band_gap_eV": 0.18, "onset_of_direct_absorption_at_10_per_μm_eV": 6.13, "direct_absorption_at_589_nm_per_μm": 0, "efficiency_of_an_ideal_solar_cell_0.5_μm_thick_by_direct_absorption_percent": 0.0}, "ground_state": {"method": "r²SCAN+U", "program": "dft", "energy_above_hull_meV_per_atom": 63, "magnetic_order": "ferromagnetic", "kind_of_order_is_decided_in_this_method": false}, "notes_on_the_results": {"notes": ["Every transition is moved up by 1.47 eV, which makes the least direct gap 4.83 eV, as in HSE06. The band gap in HSE06 is 4.80 eV, and without phonons nothing is absorbed between the two.", "The transition across r²SCAN+U's least direct gap, at a point near k = (0.18, 1, 0.35), is forbidden or nearly so: its Kane energy 2|p|²/m is under 0.01 eV. The first transition at that point whose mean Kane energy is 1 eV or more lies 1.52 eV higher.", "Some polarisation reaches 1 per μm at 4.96 eV, and at 5.05 eV all of them do, a spread of 0.09 eV. The first polarisation lies at 23° from a and the last perpendicular to the ab plane, 65° apart.", "Up to 12 eV, the mean ε₂, smoothed by 0.1 eV, has 5 peaks, of which the lowest in energy and the most prominent are 0.45 at 5.2 eV, 4.0 at 7.2 eV, 4.5 at 8.1 eV and 3.5 at 9.4 eV.", "The remaining notes are on the crystal's structure and ground state.", "The magnetic order is undecided, since the lowest states are too close to rank with confidence.", "The gap depends on the order: in r²SCAN+U and on the same k-points, another state, with opposed spins and no net moment, has a gap that is 0.20 eV wider."]}, "run_times": {"this_property": ["HSE06 single point with band energies (12 atoms, 36 k-points, bands at 7 k-points, spin-polarised): 29 s on 16 vCPUs (Intel Xeon).", "r²SCAN+U single point with independent-particle optics (12 atoms, 294 k-points, 101 bands, k·p interpolation between the k-points, spin-polarised): 71 s on 16 vCPUs (Intel Xeon).", "r²SCAN+U single point with independent-particle optics (12 atoms, 294 k-points, 1 k-point for the optics, 34 empty bands, spin-polarised): 44 s on 16 vCPUs (Intel Xeon).", "Together these used 38 vCPU-minutes."]}}